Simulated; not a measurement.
{"formula": "RhPdSi2", "space_group": "Pmc2_1", "property": "relaxed structure and formation energy", "method": {"name": "r²SCAN", "program": "dft", "known_error": "On alloys and other crystals with few anions or none in our tests, it missed measured formation enthalpies by 0.05 eV per atom and volumes by 1.5% on average. Its competing phases and elements may have used any of our builds. Put on one zero, their energies agreed within 0.13 meV per atom in nine of ten, but about one magnetic run in fifty ended in another state."}, "notes": ["A learned potential took the relaxation's first steps, and DFT finished it. No distortion of lower symmetry was looked for, except any that an order of spins or orbitals brings, so the crystal may be unstable against one.", "The hull is built from a list of measured and predicted phases of these elements, in the same method. Most of those were relaxed by a learned potential and then loosely by DFT, which in a few left the potential's cell as it was.", "In our tests the cohesive energies of 22 transition metals missed by 0.4 eV per atom on average, and a compound carries its elements' errors in proportion.", "The states at the Fermi level are averaged over about 0.1 eV.", "A label such as Si1 counts that element's sites, in the structure's order.", "The formation energy is relative to fcc Rh, fcc Pd (ferromagnetic in r²SCAN, unlike the real metal; the moments lower that metal by about 10 meV per Pd atom) and diamond Si.", "Our list of phases has no other structure of this formula, so none was compared."], "structure": {"cell": {"a": 3.325, "b": 6.197, "c": 5.526}, "sites": [["Rh", "2a", 0, 0.0556, 0], ["Pd", "2b", 0.5, 0.4481, 0.0022], ["Si", "2a", 0, 0.3078, 0.3257], ["Si", "2b", 0.5, 0.1706, 0.6842]], "relaxed_in": "r²SCAN", "before_relaxation": {"source": "a guess, made by putting other elements into another crystal's structure, and relaxing or resizing it with learned potentials", "space_group": "Pmc2_1", "cell": {"a": 3.357, "b": 6.17, "c": 5.504}, "sites": [["Rh", "2a", 0, 0.0534, 0], ["Pd", "2b", 0.5, 0.4478, 0.0033], ["Si", "2a", 0, 0.3091, 0.3256], ["Si", "2b", 0.5, 0.169, 0.6857]]}}, "values": {"formation_energy_eV_per_atom": -0.709, "energy_above_hull_meV_per_atom": 0, "cohesive_energy_eV_per_atom": 5.43, "band_gap_eV": 0.0, "states_at_fermi_level_per_eV_per_atom": 0.25, "unenhanced_sommerfeld_coefficient_mJ_per_K2_per_mol_of_atoms": 0.58, "density_g_per_cm3": 7.74, "volume_Å3_per_atom": 14.23, "magnetic_order": "none", "dimensions_of_bonding": 3, "is_polar": true, "nearest_neighbours_Å": {"Rh–Si": 2.38, "Pd–Si": 2.45}, "neighbours": {"Rh": "6 Si at 2.38 to 2.51 Å, 2 Rh at 2.85 Å and 2 Pd at 2.95 Å", "Pd": "6 Si at 2.45 to 2.59 Å, 2 Pd at 2.84 Å and 2 Rh at 2.95 Å", "Si1": "2 Rh at 2.38 and 2.45 Å, 4 Pd (2 at 2.45 and 2 at 2.59 Å) and 2 Si at 2.72 Å", "Si2": "4 Rh (2 at 2.40 and 2 at 2.51 Å), 2 Pd at 2.46 and 2.57 Å and 2 Si at 2.72 Å"}, "lowest_mixture_of_other_formulas": [{"formula": "Rh4Si5", "space_group": "P2_1/m", "share_of_atoms": 0.45, "formation_energy_eV_per_atom": -0.764, "structure_is_from": "the Materials Project"}, {"formula": "RhPd3Si4", "space_group": "Pm", "share_of_atoms": 0.4, "formation_energy_eV_per_atom": -0.612, "structure_is_by_analogy": true}, {"formula": "Pd2Si", "space_group": "P-62m", "share_of_atoms": 0.15, "formation_energy_eV_per_atom": -0.683, "structure_is_from": "the Materials Project"}], "energy_above_that_mixture_meV_per_atom": -18}, "notes_on_the_results": {"notes": ["The relaxed crystal is itself among the listed phases, one built by analogy with a form of RhPdGe₂.", "No lower state came from starting with parallel spins."]}, "run_times": {"relaxation_and_ground_state": ["The learned potential PET-MAD, first guess at the structure, which DFT may not use (8 atoms): 19 s on 4 vCPUs (AMD EPYC).", "r²SCAN single point, 5 runs (8 atoms): from 11 s (300 k-points, light settings) to 31 s (792 k-points) on 4 vCPUs (AMD EPYC), summing to 95 s.", "r²SCAN relaxation, 2 runs (8 atoms): 12 s (320 k-points, 7 steps) and 14 s (792 k-points, 5 steps) on 16 vCPUs (AMD EPYC).", "r²SCAN single point with band energies (8 atoms, 400 k-points, bands at 325 k-points): 10 s on 16 vCPUs (AMD EPYC).", "Together these used 17 vCPU-minutes."]}}